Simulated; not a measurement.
{"material": "amorphous Si₈₆B₁₄ oxide", "nominal_atomic_percent": {"B": 4.78, "O": 65.87, "Si": 29.35}, "how_its_cells_were_made": "The learned potential PET-MAD-S 1.6 cooled 6 melts of about 99 atoms (starting temperature 4400 to 4500 K) at 120 K/ps, with its pressure corrected to DFT's, to 45% of their starting temperature, and then to 300 K in a few ps. VASP, in r²SCAN+rVV10 without spin, then relaxed each glass's atoms and volume at 0 K. Springs kept the hot anions from pairing. So fast a quench leaves more disorder than a real glass has, and the composition may really crystallise or unmix.", "cell": "Number 4 of 6. One cell's values scatter about the glass's.", "atoms_in_the_cell": {"B": 4, "O": 64, "Si": 29}, "structure": {"method": "A learned potential's quench, last relaxed in r²SCAN+rVV10 by our DFT code.", "cubic_cell_side_angstrom": 11.405, "positions_angstrom": {"B": [[10.11, 1.41, 9.78], [2.81, 0.31, 9.87], [6.8, 8.91, 4.47], [4.7, 1.48, 2.38]], "O": [[2.73, 7.67, 3.07], [6.11, 4.02, 4.31], [11.14, 5.46, 4.59], [9.91, 5.04, 6.7], [0.68, 9.7, 1.09], [10.3, 5.36, 2.11], [1.53, 1.34, 4.43], [11.06, 3.15, 3.4], [7.11, 9.07, 3.15], [5.77, 7.37, 8.21], [9.54, 9.04, 1.83], [7.75, 9.67, 7.4], [1.03, 5.48, 7.13], [1.76, 0.55, 9.03], [11.28, 7.27, 0.69], [5.18, 4.83, 8.49], [0.17, 8.03, 3.15], [6.56, 0.41, 8.44], [3.48, 0.97, 2.75], [10.43, 1.36, 5.17], [9.03, 3.58, 0.09], [4.67, 10.35, 7.4], [8.76, 1.64, 9.8], [1.17, 8.08, 7.37], [10.53, 0.2, 9.35], [7.54, 8.4, 9.94], [3.43, 6.55, 7.32], [5.41, 8.01, 0.11], [7.69, 2.35, 2.99], [3.8, 5.11, 3.39], [0.57, 3.35, 5.84], [0.12, 4.73, 11.34], [4.86, 2.85, 2.3], [6.7, 3.32, 10.16], [8.3, 11.29, 2.44], [10.16, 8.74, 6.33], [1.14, 9.29, 5.08], [0.83, 9.65, 9.85], [7.69, 4.11, 7.85], [8.73, 4.5, 3.96], [3.82, 0.06, 5.18], [4.06, 0.66, 9.41], [1.52, 5.56, 2.03], [0.38, 10.54, 7.34], [8.05, 2.57, 5.55], [9.85, 2.64, 7.47], [5.48, 10.02, 9.99], [8.38, 7.25, 7.67], [8.82, 0.43, 6.9], [5.75, 0.63, 2.31], [3.8, 2.72, 4.66], [7.36, 1.54, 0.55], [3.83, 6.63, 9.88], [7.26, 9.79, 0.65], [9.94, 4.57, 9.26], [5.56, 9.32, 4.98], [2.62, 11.06, 11.07], [1.87, 6.86, 5.19], [10.99, 2.35, 10.26], [6.44, 0.1, 5.88], [2.73, 8.46, 11.37], [7.27, 5.85, 9.69], [7.76, 8.3, 5.24], [3.8, 6.31, 1.08]], "Si": [[11.08, 8.55, 1.69], [4.63, 3.73, 3.67], [5.06, 10.63, 5.82], [0.24, 2.28, 4.66], [9.31, 4.12, 7.86], [4.54, 6.34, 8.47], [7.3, 1.1, 2.09], [0.51, 10.93, 8.89], [6.66, 4.48, 9.05], [2.98, 6.16, 2.44], [1.48, 8.01, 4.1], [0.15, 5.75, 1.18], [7.94, 2.54, 10.87], [8.08, 9.73, 2.04], [6.43, 9.08, 10.88], [8.57, 8.49, 6.63], [7.6, 3.38, 4.22], [10.28, 4.6, 3.51], [7.39, 11.23, 7.18], [10.4, 3.83, 10.63], [9.29, 1.78, 6.23], [3.94, 7.39, 11.3], [0.32, 9.17, 6.5], [7.27, 7.24, 8.85], [11.4, 4.85, 6.08], [3.14, 1.26, 4.31], [5.17, 11.06, 8.81], [1.71, 9.7, 11.23], [1.93, 6.77, 6.81]]}}, "density": {"method": "The volume that VASP's r²SCAN+rVV10 gave after the learned potential's quench.", "known_error": "It was 4% from the measured density (root mean square) in 45 oxide glasses and dense films.", "g_per_cm3": 2.11}, "thermal_conductivity": {"method": "Calculated by the harmonic theory of Allen and Feldman, in r²SCAN+rVV10 without spin, by our plane-wave PAW DFT code. That relaxed the cell's atoms again at its volume, to 0.003 eV/Å, and found its force constants by perturbation theory, at 500 eV and Γ. They were interpolated to 4×4×4 wavevectors, with the long-ranged forces of the Born charges. A mode's diffusivity sums its couplings to the others by the heat flux, and we gave that sum's delta function a Gaussian's standard deviation of 1.6 meV, which is four spacings of the lower half of the modes. The modes have Bose–Einstein statistics, and the structure is frozen at every temperature. Anharmonicity, the long free paths of sound waves, any electrons' heat and a film's interfaces are left out.", "known_error": "It usually reads low, and it failed its check on films. For about 55 bulk oxide glasses at room temperature, it gave a median 0.8 of the measured value, and 0.65 to 1.1 for eight in ten. About a quarter of those were measured as diffusivities, which we multiplied by our own heat capacities. For 19 oxide and nitride films the median was 0.8 too, but that range was 0.5 to 1.6, and it predicted the changes between one laboratory's films no better than assuming none. In–Zn and In–Ga–Zn oxides read 0.45 to 0.75, and no oxide of Hf or Zr could be checked. Other temperatures are nearly unchecked, and the cold values can be much lower still, as Si₃N₄'s was at 100 K.", "at_300_k_w_per_m_k": 0.821, "along_x_y_and_z_at_300_k_w_per_m_k": [0.965, 0.654, 0.842], "by_temperature_w_per_m_k": {"100 K": 0.407, "150 K": 0.564, "200 K": 0.676, "250 K": 0.758, "300 K": 0.821, "400 K": 0.909, "500 K": 0.965, "600 K": 1.0}}, "dielectric_response": {"method": "Perturbation theory in r²SCAN+rVV10 by our DFT code, on a shifted 2×2×2 mesh, with the ions' part from the harmonic modes at Γ. One soft mode can dominate that part in a cell.", "known_error": "These weren't themselves checked against measurements. In 356 oxide cells both constants were a median 2% above those of a method in VASP, whose static constant erred by about 25% against measured oxides. That one was 1.6 to 1.8 times too high for five of nine films with much La or Zr, and only 0.4 to 0.6 of the four highest measured constants, those of Nb₂O₅, SrTa₂O₆, LaLuO₃ and a bismuth borate.", "electronic_dielectric_constant": 2.08, "static_dielectric_constant": 3.5, "mean_born_charges_e": {"B": 2.12, "O": -1.56, "Si": 3.14}}, "run_times": ["r²SCAN+rVV10 relaxation, perturbation theory with a field and Allen–Feldman sums in our DFT code (97 atoms): 382 s on 16 vCPUs (Intel Xeon)."]}